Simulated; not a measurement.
{"material": "amorphous SiO₂/largely crystalline HfO₂ with an oxide layer of 75% Y and 25% Gd", "family": "dipole layers between amorphous silica and largely crystalline hafnia", "design": {"dopant": "Y", "codopant": "Gd", "share": 25}, "added_cations_1e14_per_cm2": {"Gd": 1.81, "Y": 5.44}, "method": "Learned potentials made this structure. NEP89 quenched the two films, and PET-MAD relaxed them, and then, with every mass set to 25 u, melted the middle of the stack at 5000 K, held it at 3200 K for 4.5 ps, cooled it to 1400 K in 9 ps and then to 100 K, and relaxed it. r²SCAN in VASP at 420 eV (PAW, Γ point, dipole correction) then relaxed it for up to 12 steps, towards 0.12 eV/Å. Atoms tagged 0 stayed where the potentials put them, and those tagged 2 moved as one body. A threshold shift is the vacuum step of a blank, which is the same stack with a layer of HfO₂, less this stack's. The learned potential is poor for open 4f shells, so it melted Y in place of Gd, and only the DFT relaxation tells the two apart. There Gd is trivalent, with its 4f electrons held in the core, so their levels are left out of the gap. Our DFT code has no PAW file of Eu, Gd or Yb with 4f in the core, so VASP calculated these cells. The undoped ones are our DFT code's.", "check_against_measurements": "This method missed its check: for six elements, differences between mean shifts were 0.32 V off, where 0.25 was allowed and predicting no change gives 0.44. That supports a large change's direction, and not its size. The other quantities are unchecked. Measured with Gd alone, in other stacks: about −0.35 V from a cap of unknown dose, though +0.11 V without the gate's silicon overlayer (Caraveo-Frescas et al., Applied Physics Letters, 2012). Measured with Y alone, in other stacks: −0.14 V for 0.1 nm of its oxide, and −0.22 V for 0.7 nm (Zheng et al., IEEE Transactions on Electron Devices, 2022).", "limits": "There is no silicon channel, gate metal or fixed charge, and the layer was put at the interface by hand. The potentials have no explicit long-range electrostatics. PET-MAD's energies favour large dipoles more than r²SCAN's do, so it probably exaggerates differences between layers. The slab's free faces can set its gap. The melt's height is fixed by an assumed volume for each oxide, which the added thickness mostly repeats.", "note": "This is one small glass. Its step scatters from glass to glass by 0.6 to 1.2 V, depending on the layer, so only the mean of many is a prediction. A state's shares are of its weight inside VASP's PAW spheres, and another division would give other shares.", "zero_of_the_shifts": "The blank only adds HfO₂ to HfO₂, which should shift nothing, yet its vacuum step lies 0.26 ± 0.05 V from that of the stack with no layer, for an unknown cause. So the zero of these shifts is unsure by about that much, and those from the blank were mostly more negative than the measured ones.", "threshold_shift_of_all_cells_V": {"mean": -0.417, "standard_error": 0.066, "cells": 128, "mean_from_the_stack_with_no_layer": -0.152}, "r2SCAN": {"vacuum_step_hafnia_less_silica_eV": -2.122, "slab_gap_eV": 3.499, "highest_filled_state_shares": {"Si": 0.0, "O": 0.96, "Hf": 0.01, "Y": 0.02, "Gd": 0.01}, "lowest_empty_state_shares": {"Si": 0.0, "O": 0.14, "Hf": 0.85, "Y": 0.01, "Gd": 0.0}, "threshold_shift_V": 0.521, "largest_force_left_eV_per_angstrom": 2.459, "dopants": {"Gd": {"effective_coordination_number": 4.94, "oxygen_bond_angstrom": 2.277, "share_of_its_oxygens_on_Si": 0.17, "share_of_its_oxygens_on_Hf": 0.83}, "Y": {"effective_coordination_number": 5.33, "oxygen_bond_angstrom": 2.282, "share_of_its_oxygens_on_Si": 0.24, "share_of_its_oxygens_on_Hf": 0.79}}, "Si_O_Si_bridges": 43, "oxygens_on_one_Si": 10, "O_O_bonds": 0}, "structure_from_the_learned_potentials": {"cell_angstrom": [10.5, 10.5, 29.0], "elements": "Si Si Si Si O Si O O O O O O O O Si O Si O O O O Si Si O Si O Si Si O Si O Si O O Si O O Si Si O Si O O O Si O Si O O O O O O O O Si O O O Si O O O O O O Si O O O Si O O O O Hf Hf Hf O O Hf O Hf O Hf O O Hf O O Hf Hf O O Hf Hf O O Hf Hf O O O O Hf O O Hf O Hf O O Hf O O O O O O O Hf O O O O Hf Hf O O O O O Hf Hf O O O O O O O O Hf Hf O Y O Y O O O O O Y O Y Y O Gd O O O Gd Y", "tags": "10110101010010101001100110010000001010010001110011011111001011010101111012222222211112211112212111111122111221212121221211121121221112221212222211111111111111111111", "positions_angstrom": [[5.217, 9.426, 11.637], [0.029, 0.477, 6.133], [3.257, 2.492, 11.598], [1.294, 1.102, 9.769], [0.359, 4.674, 5.494], [9.194, 2.517, 10.957], [9.82, 3.483, 7.516], [8.27, 1.295, 11.528], [0.684, 6.24, 7.704], [6.734, 9.6, 11.216], [0.181, 1.954, 5.482], [3.672, 9.9, 7.785], [0.106, 7.422, 10.019], [10.15, 7.222, 5.505], [4.314, 4.072, 9.352], [7.643, 7.976, 5.583], [10.335, 6.092, 9.087], [6.54, 6.491, 7.381], [8.519, 3.264, 5.213], [4.36, 10.047, 10.394], [1.287, 8.641, 12.237], [5.299, 6.483, 8.393], [2.772, 0.63, 7.184], [2.21, 3.754, 11.852], [8.194, 10.183, 11.206], [7.267, 3.893, 7.435], [9.726, 9.904, 8.654], [1.842, 4.896, 10.757], [4.418, 3.445, 7.884], [9.18, 8.419, 6.009], [9.658, 9.838, 5.334], [4.358, 3.107, 6.314], [4.987, 6.878, 5.302], [2.139, 1.494, 8.412], [9.592, 3.364, 13.923], [1.559, 10.446, 6.342], [4.874, 7.89, 11.927], [0.732, 6.16, 6.074], [6.57, 6.749, 5.793], [5.088, 7.976, 8.983], [3.713, 6.039, 5.965], [9.44, 8.628, 7.628], [3.912, 6.239, 7.569], [4.41, 2.96, 10.526], [3.887, 9.051, 9.198], [2.009, 6.331, 11.486], [8.556, 4.02, 8.39], [9.779, 0.637, 7.578], [3.969, 2.193, 12.989], [3.981, 6.134, 15.103], [2.232, 6.563, 5.572], [0.032, 2.013, 10.187], [5.416, 5.276, 9.473], [9.073, 9.493, 12.333], [8.337, 3.265, 9.797], [1.515, 8.626, 13.867], [7.074, 5.351, 5.142], [8.817, 5.601, 8.713], [9.567, 3.358, 12.275], [9.993, 3.36, 5.905], [0.387, 4.873, 10.044], [2.343, 1.274, 11.002], [3.708, 4.437, 5.617], [0.638, 10.115, 9.493], [3.584, 1.677, 6.225], [0.084, 4.487, 14.458], [7.146, 3.866, 5.811], [2.849, 4.723, 9.519], [2.561, 8.298, 9.777], [8.527, 9.993, 9.648], [1.488, 7.768, 10.877], [5.812, 2.971, 5.58], [0.343, 5.287, 20.051], [0.666, 6.652, 23.805], [7.669, 6.652, 23.798], [4.169, 0.033, 22.327], [5.918, 2.697, 23.428], [7.668, 0.035, 22.329], [5.918, 4.168, 22.035], [9.421, 6.696, 21.842], [9.418, 2.697, 23.434], [9.135, 6.982, 17.763], [5.826, 1.985, 19.827], [5.491, 1.675, 17.889], [2.243, 2.099, 19.768], [5.92, 6.696, 21.842], [9.419, 4.168, 22.044], [4.412, 6.715, 16.971], [0.665, 9.803, 14.706], [4.023, 5.641, 20.181], [9.738, 0.507, 19.161], [7.669, 5.283, 22.325], [7.664, 3.845, 23.855], [3.668, 8.18, 18.309], [0.669, 5.285, 22.33], [5.116, 1.289, 14.333], [6.737, 3.68, 19.607], [7.959, 1.404, 19.455], [9.561, 7.194, 19.721], [3.898, 2.966, 17.145], [2.417, 3.149, 15.872], [6.148, 7.038, 18.347], [2.415, 1.448, 21.845], [2.417, 9.421, 22.044], [2.187, 5.715, 19.235], [2.747, 1.357, 17.998], [1.092, 7.625, 19.474], [0.666, 0.035, 22.331], [5.92, 1.445, 21.845], [6.959, 4.386, 15.836], [2.415, 6.699, 21.847], [5.322, 8.405, 16.157], [4.168, 5.284, 22.326], [0.197, 2.4, 19.443], [4.17, 6.65, 23.8], [4.122, 2.794, 20.144], [9.417, 9.419, 22.039], [4.169, 3.842, 23.853], [3.933, 10.476, 20.043], [5.919, 9.417, 22.038], [5.919, 5.525, 19.537], [0.99, 0.114, 20.207], [1.412, 9.664, 17.575], [0.668, 1.402, 23.805], [2.405, 3.842, 18.63], [7.377, 8.007, 16.926], [2.418, 2.697, 23.431], [8.072, 3.608, 17.273], [7.667, 9.094, 23.855], [0.665, 9.095, 23.856], [7.95, 5.748, 20.14], [4.978, 4.805, 17.681], [2.292, 9.247, 19.322], [2.417, 7.947, 23.432], [4.169, 9.092, 23.854], [0.668, 3.845, 23.858], [1.01, 7.265, 14.66], [7.668, 1.402, 23.804], [9.156, 9.095, 19.454], [4.168, 1.4, 23.8], [2.418, 4.17, 22.042], [9.418, 1.448, 21.848], [5.919, 7.946, 23.428], [9.417, 7.946, 23.428], [7.023, 0.81, 14.916], [4.822, 7.869, 14.021], [6.762, 6.349, 15.793], [1.34, 1.074, 16.075], [5.147, 10.16, 13.117], [2.307, 6.157, 17.25], [10.034, 1.889, 14.535], [5.418, 3.094, 15.587], [3.903, 0.8, 15.787], [0.207, 8.139, 16.513], [8.054, 3.738, 14.379], [4.703, 10.068, 17.506], [8.999, 3.768, 19.336], [3.025, 8.859, 14.273], [7.585, 1.343, 16.948], [8.766, 8.779, 15.716], [6.882, 9.843, 17.636], [9.752, 0.819, 17.214], [1.942, 5.198, 15.062], [9.009, 10.419, 14.198]]}, "structure_after_r2SCAN": {"cell_angstrom": [10.5, 10.5, 29.0], "elements": "Si Si Si Si O Si O O O O O O O O Si O Si O O O O Si Si O Si O Si Si O Si O Si O O Si O O Si Si O Si O O O Si O Si O O O O O O O O Si O O O Si O O O O O O Si O O O Si O O O O Hf Hf Hf O O Hf O Hf O Hf O O Hf O O Hf Hf O O Hf Hf O O Hf Hf O O O O Hf O O Hf O Hf O O Hf O O O O O O O Hf O O O O Hf Hf O O O O O Hf Hf O O O O O O O O Hf Hf O Y O Y O O O O O Y O Y Y O Gd O O O Gd Y", "tags": "10110101010010101001100110010000001010010001110011011111001011010101111012222222211112211112212111111122111221212121221211121121221112221212222211111111111111111111", "positions_angstrom": [[5.246, 9.434, 11.556], [0.029, 0.477, 6.133], [3.228, 2.529, 11.573], [1.282, 1.143, 9.751], [0.359, 4.674, 5.494], [9.274, 2.571, 10.906], [9.82, 3.483, 7.516], [8.524, 1.289, 11.541], [0.684, 6.24, 7.704], [6.492, 10.341, 11.1], [0.181, 1.954, 5.482], [3.672, 9.9, 7.785], [0.003, 7.437, 9.973], [10.15, 7.222, 5.505], [4.313, 4.088, 9.336], [7.643, 7.976, 5.583], [10.316, 6.092, 9.062], [6.54, 6.491, 7.381], [8.519, 3.264, 5.213], [4.099, 9.864, 10.468], [1.168, 8.733, 12.035], [5.299, 6.483, 8.393], [2.772, 0.63, 7.184], [2.231, 3.849, 11.905], [8.032, 10.307, 11.115], [7.267, 3.893, 7.435], [9.726, 9.904, 8.654], [1.831, 4.94, 10.746], [4.418, 3.445, 7.884], [9.18, 8.419, 6.009], [9.658, 9.838, 5.334], [4.358, 3.107, 6.314], [4.987, 6.878, 5.302], [2.139, 1.494, 8.412], [9.45, 3.285, 13.836], [1.559, 10.446, 6.342], [5.513, 7.824, 11.722], [0.732, 6.16, 6.074], [6.57, 6.749, 5.793], [5.089, 7.989, 8.942], [3.713, 6.039, 5.965], [9.44, 8.628, 7.628], [3.912, 6.239, 7.569], [4.379, 2.975, 10.506], [3.813, 8.974, 9.141], [1.952, 6.383, 11.484], [8.556, 4.02, 8.39], [9.779, 0.637, 7.578], [3.961, 2.176, 12.925], [3.997, 5.734, 14.865], [2.232, 6.563, 5.572], [0.083, 2.149, 10.061], [5.417, 5.283, 9.48], [8.643, 9.36, 12.198], [8.317, 3.271, 9.8], [1.407, 8.462, 13.649], [7.074, 5.351, 5.142], [8.817, 5.601, 8.713], [9.632, 3.448, 12.206], [9.993, 3.36, 5.905], [0.386, 4.898, 10.039], [2.285, 1.332, 11.018], [3.708, 4.437, 5.617], [0.608, 10.146, 9.54], [3.584, 1.677, 6.225], [-0.174, 4.414, 14.507], [7.146, 3.866, 5.811], [2.853, 4.752, 9.533], [2.476, 8.132, 9.567], [8.465, 9.968, 9.602], [1.413, 7.784, 10.748], [5.812, 2.971, 5.58], [0.054, 5.373, 19.715], [0.319, 6.668, 23.392], [7.322, 6.667, 23.385], [3.822, 0.048, 21.914], [5.571, 2.713, 23.015], [7.321, 0.05, 21.916], [5.571, 4.184, 21.622], [9.074, 6.712, 21.429], [9.07, 2.712, 23.022], [8.853, 6.724, 17.466], [5.534, 1.906, 19.452], [5.186, 1.47, 17.572], [1.834, 2.296, 19.385], [5.573, 6.711, 21.429], [9.072, 4.184, 21.631], [4.092, 6.573, 16.678], [0.703, 9.71, 14.494], [3.726, 5.568, 19.82], [9.337, 0.491, 18.922], [7.322, 5.298, 21.912], [7.317, 3.86, 23.442], [3.348, 7.881, 18.24], [0.322, 5.3, 21.918], [4.972, 1.08, 14.174], [6.539, 3.558, 19.242], [7.455, 1.033, 19.276], [9.233, 7.169, 19.373], [3.707, 2.877, 16.845], [2.325, 3.106, 15.512], [5.908, 6.823, 17.917], [2.068, 1.464, 21.432], [2.07, 9.436, 21.631], [1.921, 5.872, 18.874], [2.358, 1.485, 17.704], [0.71, 7.66, 18.963], [0.319, 0.05, 21.918], [5.573, 1.461, 21.432], [6.721, 4.366, 15.447], [2.068, 6.715, 21.434], [5.009, 8.178, 15.887], [3.821, 5.299, 21.913], [-0.23, 2.43, 19.135], [3.823, 6.665, 23.388], [3.816, 2.783, 19.607], [9.07, 9.435, 21.626], [3.822, 3.858, 23.44], [3.695, 10.371, 19.671], [5.572, 9.433, 21.625], [5.61, 5.37, 19.167], [0.629, 0.069, 19.824], [1.466, 9.606, 17.199], [0.321, 1.418, 23.393], [1.966, 3.991, 18.335], [7.194, 7.861, 16.586], [2.071, 2.712, 23.018], [7.781, 3.619, 16.901], [7.32, 9.109, 23.442], [0.318, 9.11, 23.443], [7.592, 5.731, 19.792], [4.682, 4.68, 17.368], [2.026, 9.239, 19.047], [2.07, 7.963, 23.019], [3.822, 9.107, 23.442], [0.322, 3.861, 23.445], [0.668, 7.156, 14.342], [7.322, 1.418, 23.392], [8.852, 9.019, 18.967], [3.82, 1.416, 23.387], [2.071, 4.185, 21.629], [9.071, 1.464, 21.435], [5.572, 7.961, 23.015], [9.07, 7.962, 23.015], [6.901, 0.589, 14.6], [4.897, 7.492, 13.753], [6.75, 6.358, 15.224], [1.167, 1.053, 15.808], [4.855, 9.919, 13.08], [1.999, 6.196, 16.815], [9.905, 1.791, 14.366], [5.356, 2.859, 15.416], [3.656, 0.64, 15.554], [0.146, 7.937, 16.35], [7.851, 3.549, 14.118], [4.428, 9.852, 17.25], [8.77, 3.948, 18.842], [2.947, 8.234, 13.943], [7.288, 1.284, 16.604], [8.717, 8.702, 15.601], [6.573, 9.69, 17.208], [9.472, 0.772, 17.007], [1.77, 5.105, 14.553], [8.95, 10.264, 14.032]]}, "run_times": ["melt and quench of 2 cells with the learned potential PET-MAD, 64 runs (164 atoms): 2,762 to 4,802 s each on 4 vCPUs (AMD EPYC, Intel Xeon).", "r²SCAN relaxation in VASP, 128 runs (164 atoms): 996 to 7,577 s each on 16 vCPUs (AMD EPYC, Intel Xeon).", "HSE06 single point in VASP, 4 runs (164 atoms): 1,537 to 2,194 s each on 16 vCPUs (AMD EPYC, Intel Xeon)."]}